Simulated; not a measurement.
{"formula": "AcH2I", "space_group": "P-3m1", "property": "one free layer's structure and bands, and the energy to peel it off the crystal", "method": {"name": "r²SCAN+rVV10, with HSE06 for the gap that is marked so", "program": "dft", "known_error": "In our tests its exfoliation energies lay within the wide scatter of measurements for three crystals and 35% under the one measurement for a fourth, the gaps of 11 monolayers were on average a fifth narrower than tunnelling spectra give on a substrate (which itself narrows them), and the ionisation energies of three dichalcogenides were within 0.15 eV of the usual values on a substrate, so that with the narrow gaps their affinities came out 0.4 to 0.6 eV too large, while wide-gap BN's ionisation energy was 1.5 eV too small. Those tests were all without HSE06."}, "notes": ["The layer's other figures leave out spin–orbit coupling.", "The shortest contact between the crystal's layers is I–I.", "The layer was relaxed with about 14 Å of vacuum between its images, keeping its symmetry, and wasn't tested for distortions or unstable vibrations. Its cell is converged to about 0.3% by its stress, with any steps made between relaxations in fixed cells.", "The space group and the ground state are the bulk crystal's, as are the sizes of the errors in the later notes, though their warnings about the method hold for the layer too.", "The remaining notes are on the crystal's structure and ground state.", "The gap in r²SCAN+rVV10 is typically 20 to 30% too narrow, by our tests."], "caution": "Some of these results are doubtful; see the notes after them.", "values": {"exfoliation_energy_meV_per_Å2": 13.0, "exfoliation_energy_meV_per_atom": 26, "exfoliation_energy_from_a_better_stacking_meV_per_Å2": 13.3, "layer_band_gap_eV": 3.19, "layer_gap_is_direct": false, "layer_least_direct_gap_eV": 3.66, "layer_valence_top_at": "Γ", "layer_conduction_bottom_at": "K", "layer_band_gap_hse06_eV": 3.65, "layer_band_gap_with_spin_orbit_eV": 3.16, "layer_ionisation_energy_eV": 6.69, "layer_electron_affinity_eV": 3.5, "layer_magnetic_order": "none", "layer_thickness_between_outermost_nuclei_Å": 8.18, "layer_strain_when_freed_percent": 0.0, "layer_spacing_in_the_crystal_Å": 11.63, "shortest_contact_between_layers_Å": 4.24}, "structure": {"free_layer": {"layer_group_in_its_standard_setting": "p-3m1", "cell": {"a": 4.272, "b": 4.272, "gamma": 120.0}, "columns": ["element", "x", "y", "height_Å"], "atoms": [["Ac", 0.3333, 0.6667, -1.79], ["Ac", 0.6667, 0.3333, 1.79], ["H", 0.0, 0.0, -1.574], ["H", 0.6667, 0.3333, -0.736], ["H", 0.3333, 0.6667, 0.736], ["H", 0.0, 0.0, 1.574], ["I", 0.6667, 0.3333, -4.088], ["I", 0.3333, 0.6667, 4.088]], "relaxed_in": "r²SCAN+rVV10"}, "bulk_crystal": {"cell": {"a": 4.272, "c": 11.628}, "sites": [["Ac", "2d", "1/3", "2/3", 0.154], ["H", "2c", 0, 0, 0.1353], ["H", "2d", "1/3", "2/3", 0.9367], ["I", "2d", "1/3", "2/3", 0.6485]], "relaxed_in": "r²SCAN+rVV10", "starting_structure": "a calculated one from the Alexandria database"}}, "ground_state": {"method": "r²SCAN+rVV10", "program": "dft", "energy_above_hull_meV_per_atom": 0, "magnetic_order": "none"}, "notes_on_the_results": {"notes": ["By an estimate from runs of rigid layers, whose atoms were then relaxed, the crystal would gain 0.2 meV/Å² by sliding its layers to another stacking.", "Where the edges lie is less sure than the gap, since other valleys may come close.", "In HSE06, by the DFT code, at the same positions and without spin–orbit coupling, the layer's gap is 3.65 eV, indirect by 0.45 eV. The crystal's gap in HSE06 is 3.51 eV.", "In the DFT code's r²SCAN+rVV10, the layer's gap is 3.16 eV with spin–orbit coupling and 3.19 eV without."]}, "run_times": {"this_property": ["r²SCAN+rVV10 single point, 6 runs (8 atoms): from 14 s to 35 s (both of those: 108 k-points) on 4 vCPUs, summing to 2.0 min.", "r²SCAN+rVV10 relaxation in a fixed cell, 3 runs (8 atoms): from 37 s (36 k-points, cell with vacuum, 2 steps) to 72 s (36 k-points, cell with vacuum, 7 steps) on 4 vCPUs, summing to 2.6 min.", "r²SCAN+rVV10 single point with band energies, 6 runs (8 atoms, cell with vacuum): from 24 s (36 k-points, bands at 34 k-points) to 32 s (27 k-points, bands at 34 k-points) on 4 vCPUs, summing to 2.9 min.", "HSE06 single point with band energies, 2 runs (8 atoms): 18 s (36 k-points, bands at 2 k-points) and 19 s (25 k-points, bands at 4 k-points, cell with vacuum) on 16 vCPUs (AMD EPYC).", "r²SCAN+rVV10+SOC single point with band energies (8 atoms, 25 k-points, bands at 13 k-points, cell with vacuum): 25 s on 16 vCPUs (AMD EPYC).", "Together these used 46 vCPU-minutes."]}}